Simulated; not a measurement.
{"formula": "CeCr3(BO3)4", "space_group": "R32", "property": "Bader charges", "method": {"name": "r²SCAN+U (U = 1 eV on Ce and 1 eV on Cr), with Bader's analysis of the density", "program": "our DFT code", "known_error": "In our tests on over 100 crystals, our DFT code's and VASP's mean charges of an element differed by 0.01 e in the median, and by about 0.3 e at most, in perchlorates, where our DFT code's match a calculation with all the electrons."}, "notes": ["A Bader charge is not an oxidation state: in a salt it's usually smaller, and in an alloy it also counts how the atoms share the space.", "Our own script averages the atoms' charges, and gives any maximum of the density on a bond between two like atoms of a non-metal or metalloid to those atoms.", "The remaining notes are on the crystal's structure and ground state.", "In our tests on oxides, the gap in r²SCAN with a U missed measured ones by 0.5 eV on average, and was about as often too wide as too narrow.", "r²SCAN+U can choose the wrong magnetic order, or give one to a crystal that really has none."], "values": {"mean_charges_e": {"Ce": 2.24, "Cr": 1.96, "B": 2.42, "O": -1.48}, "mean_basin_volumes_Å3": {"Ce": 17.1, "Cr": 7.7, "B": 1.5, "O": 12.7}}, "structure": {"cell": {"a": 9.544, "c": 7.57}, "sites": [["Ce", "3a", 0, 0, 0], ["Cr", "9d", 0.4436, 0, 0], ["B", "3b", 0, 0, 0.5], ["B", "9e", 0.5589, 0, 0.5], ["O", "9e", 0.1449, 0, 0.5], ["O", "9e", 0.4134, 0, 0.5], ["O", "18f", 0.0306, 0.8117, 0.1873]], "relaxed_in": "r²SCAN+U (U = 1 eV on Ce and 1 eV on Cr)", "starting_structure": "a calculated one from the Open Quantum Materials Database"}, "ground_state": {"method": "r²SCAN+U", "program": "our DFT code", "energy_above_hull_meV_per_atom": 4, "magnetic_order": "ferromagnetic"}, "run_times": {"this_property": ["Our DFT code, r²SCAN+U single point with Bader charges (20 atoms, 256 k-points, spin-polarised): 81 s on 16 vCPUs (Intel Xeon)."]}}